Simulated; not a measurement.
{"film": "amorphous In–Ga–Zn oxide (In:Ga:Zn = 1:1:2)", "defect": "an oxygen vacancy", "method": "Plane-wave PAW DFT in VASP 6.6.1, with the potentials In_d, Ga_d_GW, Zn, O and H, at 450 eV, in a periodic amorphous cell of about 72 metal atoms, made self-consistent at the one k-point (¼, ¼, ¼). Each run begins with a rough one in PBEsol, which in a charged cell gives a BRMIX warning, as it starts from neutral atoms. Every run is a single point at a structure that r²SCAN relaxed in our DFT code, in a cell that a learned potential had quenched. A defect's structure is a minimum from a search about one site. It needn't be the lowest there, nor its charge the stable one. The cell has one defect for about 100 O, and a uniform background cancels any charge. Its O are matched to the perfect film's by the least movement, which also names any vacant site, and a distance from the defect is from the nearest of that site and its H. r²SCAN and LAK are meta-GGAs, and HSE06 is a screened hybrid. A quadrupole coupling, as NMR sees it, is C_Q = eQV_zz/h, where V_zz is the largest principal value in size of the electric field gradient at the nucleus, with the atoms at rest and no spin. η is that tensor's asymmetry, from 0 to 1, and near 1 the sign of C_Q means little. Q is 2.85783 for ²H, −25.58 for ¹⁷O, 772 for ¹¹⁵In, 107 for ⁷¹Ga and 122 for ⁶⁷Zn, in mb (Pyykkö, Mol. Phys. 116, 1328, 2018), the last good to 8%. The cores are frozen, so their polarisation is left out. The atoms described are any H, any hydroxyl's O, the nearest metal to any H on metal and, where electrons are trapped, the nearby metal or pair of metals whose spheres gain most s electrons in r²SCAN. Beside an H, those must also match the metals that hold the electrons in our DFT code. If that leaves no O or no metal, the most changed one is added, which is that within 4 Å whose 1s level the defect moves most, up or down. In, Ga and Zn count as bonded to O within 2.65, 2.35 and 2.5 Å, and to H within 2.45, 2.2 and 2.25, and H to O within 1.3.", "film's_making": "The film is modelled by 8 cubic, periodic and stoichiometric cells of 162 atoms, with no surface and no hydrogen of their own. A learned potential cooled each from a melt, at 30 K/ps from 1,900 to 700 K, at no pressure. Most compositions were cooled more slowly, but those like this one then tend to crystallise. r²SCAN relaxed the cells to zero pressure, though a cube keeps a shear stress of about 1 GPa, and aged them: it put a vacancy (neutral, and +2) or a proton at each O, or a hydride beside each metal atom, relaxed, undid that and relaxed again, and kept any form that was over 0.04 eV lower with no O–O or metal–metal bond. A wider search can still find lower ones. A sputtered or ALD film isn't made so, and its structure may differ.", "known_errors": "Against PySCF's r²SCAN with all electrons in 11 small molecules, the gradients at In, Ga and Zn were on average 10 to 12% too small with the usual potentials, and 2 to 4% with semicore ones, which free the next s and p shells. With either they were about 4% too small at O, and 3% too large at H. In four cells of amorphous InGaZnO₄, semicore potentials raised In's by 10%, Ga's by 9% and Zn's by 4%. No value here is corrected for that. In five defects' cells with the usual potentials, a cutoff of 600 eV or four k-points moved an element's in r²SCAN by under 1% on average. No larger cell was tried, and no second code has repeated a film.", "lab_check": "Against seven measured couplings of Zn, Ga and O in crystalline oxides and hydroxides, r²SCAN's median miss was 20%, which misses our bar of 15%, LAK's 20% and HSE06's 18%. r²SCAN's were 20 to 26% too small at three Ga, 43% at the one Zn, and up to 17% too large at three O. With semicore potentials, which we tried afterwards, its median miss was 18%. We found none at In or H, or in a film.", "series": "Quadrupole couplings: oxygen vacancies in amorphous In–Ga–Zn oxide (In:Ga:Zn = 1:1:2)", "cell": {"name": "cell 4, site 136", "atoms_with_no_defect": "In18 Ga18 Zn36 O90", "side_Å": 12.73, "film's_density_g/cm³": 5.67}, "charge": "0", "metals_about_the_vacant_site_in_the_perfect_film": "InGaZn2", "atoms_within_4_Å_of_the_defect_or_described_below,_by_their_numbers_in_this_cell,_xyz_in_Å": "the vacant site: 0.00 0.00 0.00; In 9: -0.36 1.14 -0.92; Zn 46: 1.24 -0.81 -1.58; Zn 59: -1.11 -1.76 0.86; O 118: 0.41 -1.51 1.94; Ga 35: 0.85 0.15 2.51; O 137: -2.80 -0.98 0.21; O 144: 2.33 -1.95 -0.30; O 160: -0.65 2.98 0.20; O 106: -0.39 1.44 2.85; O 101: 2.53 0.59 1.92; O 113: 2.78 0.42 -1.70; O 75: -2.46 1.60 -1.56; O 100: -1.08 -3.18 -0.56; O 105: 0.51 2.28 -2.49; Zn 48: 1.53 -2.90 1.14; Ga 28: -3.41 0.67 -0.20; In 2: 3.67 -0.33 0.22; O 80: 0.81 -2.09 -2.95; Ga 24: 2.30 2.20 -1.98; O 151: 2.42 3.05 -0.36", "nuclei": [{"nucleus": "¹⁷O of atom 105", "is": "the most changed O within 4 Å", "neighbours_(and_how_many_O_each_metal_has)": "Ga at 1.86 Å (4 O), Zn at 1.91 Å (4 O), In at 2.13 Å (3 O)", "from_the_defect_Å": 3.41, "in_the_perfect_film": "Ga at 1.89 Å (4 O), Zn at 1.98 Å (4 O), In at 2.03 Å (4 O)", "moved_from_there_Å": 0.1, "in_the_perfect_film_in_r²SCAN": {"C_Q_MHz": 4.23, "η": 0.37}, "C_Q_MHz": {"r²SCAN": 4.11, "LAK": 3.79, "HSE06": 4.31}, "η": {"r²SCAN": 0.5, "LAK": 0.52, "HSE06": 0.48}}, {"nucleus": "¹¹⁵In of atom 9", "is": "a metal with a share of the trapped electrons", "neighbours": "O at 2.13, 2.17 and 2.24 Å; nearest metal Zn at 2.61 Å", "from_the_defect_Å": 1.51, "in_the_perfect_film": "O at 2.03, 2.03, 2.04 and 2.09 Å; nearest metal Zn at 3.16 Å", "moved_from_there_Å": 0.62, "s_electrons_gained_in_r²SCAN": 0.21, "in_the_perfect_film_in_r²SCAN": {"C_Q_MHz": 123, "η": 0.45}, "C_Q_MHz": {"r²SCAN": -398, "LAK": -406, "HSE06": -424}, "η": {"r²SCAN": 0.6, "LAK": 0.57, "HSE06": 0.57}}], "other_atoms_within_4_Å": {"columns": "the atom (and its neighbours), its distance from the defect in Å, C_Q in MHz in the perfect film in r²SCAN, the same here in r²SCAN, LAK and HSE06, and η here in r²SCAN", "rows": ["Zn 46 (3 O, was 4 O) 2.17 -26.8 -18.4 -18.2 -19.0 0.50", "Zn 59 (4 O, was 5 O) 2.25 -9.7 -21.5 -21.9 -22.7 0.18", "O 118 (GaZn2, was InGaZn2) 2.49 2.45 4.83 4.56 4.97 0.47", "Ga 35 (4 O) 2.65 19.0 25.3 25.5 26.5 0.38", "O 137 (In2GaZn) 2.97 -3.66 -4.07 -3.84 -4.21 0.47", "O 144 (In2Zn2) 3.05 1.84 1.52 1.49 1.57 0.23", "O 160 (In2Zn2) 3.05 -2.49 2.03 1.93 2.07 0.50", "O 106 (In2Ga) 3.22 -4.29 -4.35 -4.09 -4.52 0.77", "O 101 (InGaZn2) 3.23 3.35 2.95 2.74 3.08 0.72", "O 113 (InGaZn) 3.29 3.71 -2.91 -2.70 -3.10 0.98", "O 75 (InGa2Zn, was InGa2) 3.32 5.55 3.16 2.96 3.33 0.72", "O 100 (InZn3) 3.41 -3.26 -3.67 -3.52 -3.88 0.73", "Zn 48 (3 O) 3.47 47.6 50.3 51.0 51.0 0.58", "Ga 28 (4 O) 3.48 26.9 24.5 24.6 25.3 0.47", "In 2 (6 O) 3.69 197 235 233 247 0.52", "O 80 (GaZn2) 3.70 5.24 4.39 4.05 4.58 0.72", "Ga 24 (4 O) 3.76 13.5 -7.5 -7.5 -7.7 0.80", "O 151 (GaZn2) 3.91 4.98 4.84 4.49 5.05 0.29"]}, "run_times": ["r²SCAN ground state, with core levels and field gradients, in VASP, 2 runs (161 to 162 atoms): 636 to 815 s each on 16 vCPUs (AMD EPYC, Intel Xeon).", "LAK ground state, with core levels and field gradients, in VASP (161 atoms): 976 s on 16 vCPUs (AMD EPYC).", "HSE06 ground state, with core levels and field gradients, in VASP (161 atoms): 3,048 s on 16 vCPUs (AMD EPYC)."]}